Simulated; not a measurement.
{"material": "CaHfO₃/Ba₀.₅Pb₀.₅SnO₃ on CaHfO₃(001)", "family": "junctions of perovskite oxides", "design": {"substrate": "CaHfO3", "face": "001", "first": "CaHfO3", "second": "Ba0.5Pb0.5SnO3"}, "junction": "CaHfO₃/Ba₀.₅Pb₀.₅SnO₃ on CaHfO₃(001)", "structure": "perovskite", "substrate": "CaHfO₃", "face": "(001)", "method": {"program": "dft", "version": "0.2.0 for most permittivities and relaxations of superlattices", "settings": "PAW at 520 eV. Each layer is relaxed in r²SCAN as a strained bulk crystal. Its band edges are those of a dielectric-dependent hybrid, which is PBE0 with its share of exact exchange set once to the inverse of the layer's electronic permittivity in r²SCAN. r²SCAN adds the shifts from a finer k-mesh and from spin–orbit coupling. The potentials at the atoms of an r²SCAN superlattice line up the two layers, whose middles are held while the interfaces relax, and the barriers are the mean of its two interfaces'."}, "check_against_measurements": {"summary": "The barrier for holes was compared with five measured junctions (Schafranek et al., 2011; Treske et al., 2015; Baniecki et al., 2017; Kim et al., 2019; Hoffmann et al., 2026), which are too few for a verdict. Two of the five are photoemission values that their authors think 0.3 and 0.4 eV too small, and two more junctions were left out since laboratories disagree. Its mean error was 0.58 eV in a value, more than the measured values' mean size of 0.34 eV, and 0.43 eV in a change between two junctions, which beats predicting no change (0.73 eV) only through one of the five. Two barriers calculated as 1.1 eV were measured as 0.16 and 0.30 eV, and one calculated as −0.54 eV as 0.15 eV. HSE06, which hadn't been chosen beforehand, did better on the same five, with 0.37 eV in a value and 0.16 eV in a change. The barrier for electrons did worse than predicting no change, with a mean error of 1.2 eV on six junctions, whose values were derived from valence offsets and gaps, or from tunnelling fits that their authors call underestimates (Kim et al., 2017 and 2019; Cho et al., 2021). Alloys and the gaps are unchecked.", "properties": {"barrier for holes": {"bar": "missed, with too few cases, an error in a change of 0.43 eV, against a bar of 0.35 and 0.73 for predicting no change, and an error in a value of 0.58 eV, against a bar of 0.17", "least_change_taken_as_resolved": "0.75 eV"}}, "failed": {"barrier for electrons": "an error in a change of 0.83 eV, against a bar of 0.13 and 0.27 for predicting no change"}}, "warnings": "An alloy is one small ordered cell, the interfaces are undoped, and the atoms don't vibrate. Whether a layer could be grown, or would relax its strain, separate or take another structure, is untested. Each bulk layer keeps a centre of inversion, so a ferroelectric is calculated unpolarised. The superlattice's free planes can polarise. In five junctions with a titanate, barring their moves in the plane changed the r²SCAN line-up by up to 0.05 eV. Relaxed in the DFT code's r²SCAN, eleven alloys' lattice constants lay from 0.1% below to 0.8% above the interpolated ones, so an alloy's strains can be out by that much. Two B cations in equal amounts are in rock-salt order, whose gap may be far from a random alloy's. The layers share an AO plane at one interface and a BO₂ plane at the other, and the barriers are the mean of the two. Those planes leave no charge even where the cations' valences differ, so any electron gas is left out.", "definitions": "The barrier for electrons is the second layer's conduction edge less the first's, and that for holes is the first's valence edge less the second's. Of the four methods, the last is the result, and the only one that the check against measurements speaks of. The substrate only sets the lattice in the plane. Strain is positive under tension, against a lattice that in an alloy is interpolated linearly between calculated ones.", "barriers_from_the_first_layer_into_the_second_eV": {"r²SCAN": {"electrons": -2.605, "holes": -0.165}, "HSE06": {"electrons": -2.864, "holes": -0.357}, "dielectric-dependent hybrid": {"electrons": -3.021, "holes": -0.569}, "that hybrid with spin–orbit coupling": {"electrons": -3.002, "holes": -0.535}}, "calculated_alignment": "straddling (type I)", "layers": [{"material": "CaHfO₃", "is_an_ordered_model_of_an_alloy": false, "strains_along_the_cell_vectors_in_the_plane_percent": [0.0, 0.0], "principal_strains_in_the_plane_percent": [0.0, 0.0], "strain_along_the_growth_percent": -0.04, "mean_bonds_A": {"Hf–O": 2.082}, "mean_B_O_B_angles_degrees": {"in the plane": 147.2, "across the plane": 145.7}, "electronic_permittivity_r2scan": 4.09, "share_of_exact_exchange": 0.245, "orbitals_of_the_edges_r2scan": {"valence": {"O 2p": 0.982, "Hf 5p": 0.007, "Hf 4f": 0.009}, "conduction": {"O 2p": 0.034, "Hf 5d": 0.966}}, "gap_eV": {"r²SCAN": 4.946, "HSE06": 6.06, "dielectric-dependent hybrid": 6.765, "that hybrid with spin–orbit coupling": 6.698}, "structure_before_relaxing_A": {"symbols": ["O", "O", "O", "O", "O", "O", "O", "O", "O", "O", "O", "O", "Hf", "Hf", "Hf", "Hf", "Ca", "Ca", "Ca", "Ca"], "cell": [[5.641, 0.0, 0.0], [0.0, 5.641, 0.0], [0.0, 0.0, 7.977]], "positions": [[1.269225, 1.551275, -0.199439], [4.089725, 1.269225, 0.199439], [1.551275, 4.371775, -0.199439], [4.371775, 4.089725, 0.199439], [0.28203, 0.0, 1.99425], [2.53847, 2.8205, 1.99425], [1.269225, 1.551275, 4.187939], [4.089725, 1.269225, 3.789061], [1.551275, 4.371775, 4.187939], [4.371775, 4.089725, 3.789061], [-0.28203, 0.0, 5.98275], [3.10253, 2.8205, 5.98275], [0.0, 0.0, 0.0], [2.8205, 2.8205, 0.0], [0.0, 0.0, 3.9885], [2.8205, 2.8205, 3.9885], [2.8205, 0.0, 1.99425], [0.0, 2.8205, 1.99425], [2.8205, 0.0, 5.98275], [0.0, 2.8205, 5.98275]]}, "structure_after_relaxing_A": {"symbols": ["O", "O", "O", "O", "O", "O", "O", "O", "O", "O", "O", "O", "Hf", "Hf", "Hf", "Hf", "Ca", "Ca", "Ca", "Ca"], "cell": [[5.641, 0.0, 0.0], [0.0, 5.641, 0.0], [0.0, 0.0, 7.97383]], "positions": [[1.128593, 1.690148, 7.54097], [3.949093, 1.130352, 0.43286], [1.691907, 4.510648, 7.54097], [4.512407, 3.950852, 0.43286], [0.578822, 0.209228, 1.993457], [2.241678, 3.029728, 1.993457], [1.128593, 1.690148, 4.419775], [3.949093, 1.130352, 3.554055], [1.691907, 4.510648, 4.419775], [4.512407, 3.950852, 3.554055], [5.062178, -0.209228, 5.980372], [3.399322, 2.611272, 5.980372], [0.0, 0.0, -0.0], [2.8205, 2.8205, -0.0], [0.0, 0.0, 3.986915], [2.8205, 2.8205, 3.986915], [2.877977, -0.253502, 1.993457], [-0.057477, 2.566998, 1.993457], [2.763023, 0.253502, 5.980372], [0.057477, 3.074002, 5.980372]]}}, {"material": "Ba₀.₅Pb₀.₅SnO₃", "is_an_ordered_model_of_an_alloy": true, "strains_along_the_cell_vectors_in_the_plane_percent": [-2.76, -2.76], "principal_strains_in_the_plane_percent": [-2.76, -2.76], "strain_along_the_growth_percent": 3.0, "mean_bonds_A": {"Sn–O": 2.053}, "mean_B_O_B_angles_degrees": {"in the plane": 161.4, "across the plane": 174.3}, "electronic_permittivity_r2scan": 4.89, "share_of_exact_exchange": 0.205, "orbitals_of_the_edges_r2scan": {"valence": {"O 2s": 0.008, "O 2p": 0.706, "Sn 5p": 0.016, "Pb 6s": 0.263, "Pb 6p": 0.006}, "conduction": {"O 2s": 0.177, "O 2p": 0.178, "Sn 5s": 0.601, "Ba 6s": 0.014, "Pb 6s": 0.026}}, "gap_eV": {"r²SCAN": 2.176, "HSE06": 2.839, "dielectric-dependent hybrid": 3.174, "that hybrid with spin–orbit coupling": 3.16}, "structure_before_relaxing_A": {"symbols": ["O", "O", "O", "O", "O", "O", "O", "O", "O", "O", "O", "O", "Sn", "Sn", "Sn", "Sn", "Ba", "Pb", "Ba", "Pb"], "cell": [[5.641, 0.0, 0.0], [0.0, 5.641, 0.0], [0.0, 0.0, 8.341819]], "positions": [[1.269225, 1.551275, -0.208567], [4.089725, 1.269225, 0.208567], [1.551275, 4.371775, -0.208567], [4.371775, 4.089725, 0.208567], [0.282021, 0.0, 2.085455], [2.538479, 2.8205, 2.085455], [1.551275, 1.269225, 4.379477], [4.371775, 1.551275, 3.962342], [1.269225, 4.089725, 4.379477], [4.089725, 4.371775, 3.962342], [-0.282021, 0.0, 6.256364], [3.102521, 2.8205, 6.256364], [0.0, 0.0, 0.0], [2.8205, 2.8205, 0.0], [0.0, 0.0, 4.17091], [2.8205, 2.8205, 4.17091], [2.8205, 0.0, 2.085455], [0.0, 2.8205, 2.085455], [2.8205, 0.0, 6.256364], [0.0, 2.8205, 6.256364]]}, "structure_after_relaxing_A": {"symbols": ["O", "O", "O", "O", "O", "O", "O", "O", "O", "O", "O", "O", "Sn", "Sn", "Sn", "Sn", "Ba", "Pb", "Ba", "Pb"], "cell": [[5.641, 0.0, 0.0], [0.0, 5.641, 0.0], [0.0, -0.028636, 8.449282]], "positions": [[1.173374, 1.619497, 8.405057], [4.008792, 1.189781, 0.030871], [1.632208, 4.422583, 8.418411], [4.467626, 3.992867, 0.044226], [0.051909, -0.007159, 2.112321], [2.662016, 2.813341, 2.112321], [1.632208, 1.175463, 4.255512], [4.467626, 1.633815, 4.180415], [1.173374, 3.978549, 4.268867], [4.008792, 4.436901, 4.19377], [5.589091, -0.021477, 6.336962], [2.978984, 2.799023, 6.336962], [0.0, -0.0, -0.0], [2.8205, 2.8205, 0.0], [0.0, -0.014318, 4.224641], [2.8205, 2.806182, 4.224641], [2.835435, -0.007159, 2.112321], [0.099137, 2.813341, 2.112321], [2.805565, -0.021477, 6.336962], [-0.099137, 2.799023, 6.336962]]}}], "superlattice": {"thicknesses_A": {"Ba₀.₅Pb₀.₅SnO₃": 23.2, "CaHfO₃": 25.9}, "atoms_held": [1, 3, 6, 8, 11, 14, 17, 20, 23, 26, 29, 31, 34, 36, 39, 42, 45, 48, 51, 53, 56, 59, 63, 66, 70, 73, 76, 79, 82, 85, 89, 92, 95, 98, 102, 105, 108, 111, 115, 118], "structure_before_relaxing_A": {"symbols": ["O", "O", "O", "O", "O", "O", "O", "O", "O", "O", "O", "O", "O", "O", "O", "O", "O", "O", "O", "O", "O", "O", "O", "O", "O", "O", "O", "O", "O", "O", "O", "O", "O", "Sn", "Sn", "Sn", "Sn", "Sn", "Sn", "Sn", "Sn", "Sn", "Sn", "Sn", "Ba", "Ba", "Ba", "Pb", "Pb", "Pb", "Ba", "Ba", "Pb", "Pb", "Pb", "O", "O", "O", "O", "O", "O", "O", "O", "O", "O", "O", "O", "O", "O", "O", "O", "O", "O", "O", "O", "O", "O", "O", "O", "O", "O", "O", "O", "O", "O", "O", "O", "O", "O", "O", "O", "O", "O", "O", "Hf", "Hf", "Hf", "Hf", "Hf", "Hf", "Hf", "Hf", "Hf", "Hf", "Hf", "Hf", "Hf", "Ca", "Ca", "Ca", "Ca", "Ca", "Ca", "Ca", "Ca", "Ca", "Ca", "Ca", "Ca", "Ca"], "cell": [[5.641, 0.0, 0.0], [0.0, 5.641, 0.0], [0.0, -0.078749, 49.150473]], "positions": [[1.173374, 1.569384, 49.106248], [1.173374, 1.619497, 8.405057], [1.173374, 1.590861, 16.854339], [4.008792, 1.161145, 8.480153], [4.008792, 1.132509, 16.929435], [1.632208, 4.37247, 49.119602], [1.632208, 4.422583, 8.418411], [1.632208, 4.393947, 16.867693], [4.467626, 3.964231, 8.493508], [4.467626, 3.935595, 16.94279], [0.051909, 5.633841, 2.112321], [0.051909, 5.605205, 10.561603], [0.051909, 5.576569, 19.010885], [2.662016, 2.813341, 2.112321], [2.662016, 2.784705, 10.561603], [2.662016, 2.756069, 19.010885], [1.632208, 1.175463, 4.255512], [1.632208, 1.146827, 12.704794], [1.632208, 1.118191, 21.154076], [4.467626, 1.633815, 4.180415], [4.467626, 1.605179, 12.629697], [4.467626, 1.576543, 21.078979], [1.173374, 3.978549, 4.268867], [1.173374, 3.949913, 12.718149], [1.173374, 3.921277, 21.167431], [4.008792, 4.436901, 4.19377], [4.008792, 4.408265, 12.643052], [4.008792, 4.379629, 21.092334], [5.589091, 5.619523, 6.336962], [5.589091, 5.590887, 14.786244], [2.978984, 2.799023, 6.336962], [2.978984, 2.770387, 14.786244], [2.978984, 2.741751, 23.235526], [0.0, 0.0, -0.0], [0.0, 5.612364, 8.449282], [0.0, 5.583728, 16.898564], [2.8205, 2.791864, 8.449282], [2.8205, 2.763228, 16.898564], [0.0, 5.626682, 4.224641], [0.0, 5.598046, 12.673923], [0.0, 5.56941, 21.123205], [2.8205, 2.806182, 4.224641], [2.8205, 2.777546, 12.673923], [2.8205, 2.74891, 21.123205], [2.835435, 5.633841, 2.112321], [2.835435, 5.605205, 10.561603], [2.835435, 5.576569, 19.010885], [0.099137, 2.813341, 2.112321], [0.099137, 2.784705, 10.561603], [0.099137, 2.756069, 19.010885], [2.805565, 5.619523, 6.336962], [2.805565, 5.590887, 14.786244], [5.541863, 2.799023, 6.336962], [5.541863, 2.770387, 14.786244], [5.541863, 2.741751, 23.235526], [1.128593, 1.611399, 24.796123], [1.128593, 1.611399, 32.769953], [1.128593, 1.611399, 40.743783], [3.949093, 1.051603, 25.661843], [3.949093, 1.051603, 33.635673], [3.949093, 1.051603, 41.609503], [3.949093, 1.130352, 0.43286], [1.691907, 4.431899, 24.796123], [1.691907, 4.431899, 32.769953], [1.691907, 4.431899, 40.743783], [4.512407, 3.872103, 25.661843], [4.512407, 3.872103, 33.635673], [4.512407, 3.872103, 41.609503], [4.512407, 3.950852, 0.43286], [0.578822, 0.130479, 27.22244], [0.578822, 0.130479, 35.19627], [0.578822, 0.130479, 43.1701], [2.241678, 2.950979, 27.22244], [2.241678, 2.950979, 35.19627], [2.241678, 2.950979, 43.1701], [1.128593, 1.611399, 29.648758], [1.128593, 1.611399, 37.622588], [1.128593, 1.611399, 45.596418], [3.949093, 1.051603, 28.783038], [3.949093, 1.051603, 36.756868], [3.949093, 1.051603, 44.730698], [1.691907, 4.431899, 29.648758], [1.691907, 4.431899, 37.622588], [1.691907, 4.431899, 45.596418], [4.512407, 3.872103, 28.783038], [4.512407, 3.872103, 36.756868], [4.512407, 3.872103, 44.730698], [5.062178, 5.353023, 23.235525], [5.062178, 5.353023, 31.209355], [5.062178, 5.353023, 39.183185], [5.062178, 5.353023, 47.157015], [3.399322, 2.532523, 31.209355], [3.399322, 2.532523, 39.183185], [3.399322, 2.532523, 47.157015], [0.0, 5.562251, 25.228983], [0.0, 5.562251, 33.202813], [0.0, 5.562251, 41.176643], [2.8205, 2.741751, 25.228983], [2.8205, 2.741751, 33.202813], [2.8205, 2.741751, 41.176643], [2.8205, 2.8205, 0.0], [0.0, 5.562251, 29.215898], [0.0, 5.562251, 37.189728], [0.0, 5.562251, 45.163558], [2.8205, 2.741751, 29.215898], [2.8205, 2.741751, 37.189728], [2.8205, 2.741751, 45.163558], [2.877977, 5.308749, 27.22244], [2.877977, 5.308749, 35.19627], [2.877977, 5.308749, 43.1701], [5.583523, 2.488249, 27.22244], [5.583523, 2.488249, 35.19627], [5.583523, 2.488249, 43.1701], [2.763023, 0.174753, 23.235525], [2.763023, 0.174753, 31.209355], [2.763023, 0.174753, 39.183185], [2.763023, 0.174753, 47.157015], [0.057477, 2.995253, 31.209355], [0.057477, 2.995253, 39.183185], [0.057477, 2.995253, 47.157015]]}, "structure_after_relaxing_A": {"symbols": ["O", "O", "O", "O", "O", "O", "O", "O", "O", "O", "O", "O", "O", "O", "O", "O", "O", "O", "O", "O", "O", "O", "O", "O", "O", "O", "O", "O", "O", "O", "O", "O", "O", "Sn", "Sn", "Sn", "Sn", "Sn", "Sn", "Sn", "Sn", "Sn", "Sn", "Sn", "Ba", "Ba", "Ba", "Pb", "Pb", "Pb", "Ba", "Ba", "Pb", "Pb", "Pb", "O", "O", "O", "O", "O", "O", "O", "O", "O", "O", "O", "O", "O", "O", "O", "O", "O", "O", "O", "O", "O", "O", "O", "O", "O", "O", "O", "O", "O", "O", "O", "O", "O", "O", "O", "O", "O", "O", "O", "Hf", "Hf", "Hf", "Hf", "Hf", "Hf", "Hf", "Hf", "Hf", "Hf", "Hf", "Hf", "Hf", "Ca", "Ca", "Ca", "Ca", "Ca", "Ca", "Ca", "Ca", "Ca", "Ca", "Ca", "Ca", "Ca"], "cell": [[5.641, 0.0, 0.0], [0.0, 5.641, 0.0], [0.0, -0.078749, 49.150473]], "positions": [[1.155411, 1.569085, 48.839818], [1.173374, 1.619497, 8.405057], [1.182531, 1.572937, 16.854828], [4.008792, 1.161145, 8.480153], [4.011043, 1.13737, 16.954262], [1.659668, 4.4125, 48.836507], [1.632208, 4.422583, 8.418411], [1.621701, 4.386767, 16.849475], [4.467626, 3.964231, 8.493508], [4.452399, 3.942376, 16.921364], [0.139748, 5.734044, 2.10817], [0.051909, 5.605205, 10.561603], [0.05567, 5.430092, 19.017901], [2.601588, 2.786594, 2.119196], [2.662016, 2.784705, 10.561603], [2.626669, 2.786163, 19.019691], [1.620086, 1.166716, 4.316852], [1.632208, 1.146827, 12.704794], [1.667837, 1.05252, 21.304077], [4.430727, 1.590858, 4.166105], [4.467626, 1.605179, 12.629697], [4.490414, 1.612677, 20.872745], [1.173658, 3.978022, 4.284317], [1.173374, 3.949913, 12.718149], [1.136914, 3.900736, 21.202787], [4.035381, 4.394663, 4.152687], [4.008792, 4.408265, 12.643052], [3.896282, 4.464829, 21.200553], [5.573872, 5.487509, 6.340558], [5.589091, 5.590887, 14.786244], [2.985593, 2.821385, 6.336447], [2.978984, 2.770387, 14.786244], [3.076768, 2.51742, 23.175296], [-0.022602, 0.005609, -0.018311], [0.0, 5.612364, 8.449282], [-0.004292, 5.584798, 16.896435], [2.8205, 2.791864, 8.449282], [2.812732, 2.763293, 16.900579], [0.002995, 5.619955, 4.223189], [0.0, 5.598046, 12.673923], [-0.029551, 5.57012, 21.128896], [2.801475, 2.791981, 4.223134], [2.8205, 2.777546, 12.673923], [2.820345, 2.747906, 21.130542], [2.827111, 5.597897, 2.128221], [2.835435, 5.605205, 10.561603], [2.818465, 5.595074, 19.032291], [0.045871, 2.7334, 2.17143], [0.099137, 2.784705, 10.561603], [0.082233, 2.846558, 18.974719], [2.812198, 5.621419, 6.338234], [2.805565, 5.590887, 14.786244], [5.54366, 2.894576, 6.347552], [5.541863, 2.770387, 14.786244], [5.585599, 2.65921, 23.142899], [1.057335, 1.708524, 25.070608], [1.128593, 1.611399, 32.769953], [1.132406, 1.611253, 40.732933], [3.971733, 1.081746, 25.581809], [3.949093, 1.051603, 33.635673], [3.953305, 1.062663, 41.616691], [3.941269, 1.110664, 0.138734], [1.817886, 4.55565, 24.831803], [1.691907, 4.431899, 32.769953], [1.686498, 4.432254, 40.735703], [4.515368, 3.903245, 25.595862], [4.512407, 3.872103, 33.635673], [4.506683, 3.882452, 41.612064], [4.544379, 3.932661, 0.262669], [0.572749, 0.080709, 27.226915], [0.578822, 0.130479, 35.19627], [0.586798, 0.148365, 43.164213], [2.277254, 2.992655, 27.229091], [2.241678, 2.950979, 35.19627], [2.227298, 2.959588, 43.160358], [1.147202, 1.603679, 29.633589], [1.128593, 1.611399, 37.622588], [1.100179, 1.654616, 45.598363], [3.962055, 1.054705, 28.761878], [3.949093, 1.051603, 36.756868], [3.950467, 1.071617, 44.752825], [1.692229, 4.421446, 29.673411], [1.691907, 4.431899, 37.622588], [1.731327, 4.485522, 45.563282], [4.533814, 3.863403, 28.785811], [4.512407, 3.872103, 36.756868], [4.506783, 3.893979, 44.725691], [5.30236, 5.741265, 23.175394], [5.059172, 5.355428, 31.209915], [5.062178, 5.353023, 39.183185], [5.126086, 5.347071, 47.140865], [3.409736, 2.52865, 31.21074], [3.399322, 2.532523, 39.183185], [3.324093, 2.600429, 47.145142], [0.066428, 5.53282, 25.237504], [0.0, 5.562251, 33.202813], [0.000975, 5.568235, 41.174485], [2.794764, 2.744046, 25.24858], [2.8205, 2.741751, 33.202813], [2.817667, 2.747599, 41.172412], [2.860037, 2.830694, -0.01407], [0.00508, 5.558479, 29.22226], [0.0, 5.562251, 37.189728], [0.019064, 5.570289, 45.15275], [2.839875, 2.752362, 29.221518], [2.8205, 2.741751, 37.189728], [2.7998, 2.757239, 45.144607], [2.900335, 5.33555, 27.175627], [2.877977, 5.308749, 35.19627], [2.88724, 5.318019, 43.183967], [5.607277, 2.475958, 27.193555], [5.583523, 2.488249, 35.19627], [5.569303, 2.496171, 43.174558], [2.905516, 0.038542, 23.111552], [2.761918, 0.177272, 31.212755], [2.763023, 0.174753, 39.183185], [2.80172, 0.17029, 47.179143], [0.070596, 2.995232, 31.198853], [0.057477, 2.995253, 39.183185], [0.017333, 2.978598, 47.214504]]}}, "run_times": ["r²SCAN relaxation of a strained layer in the DFT code, 4 runs (20 atoms): 33 to 115 s each on 16 vCPUs (AMD EPYC, Intel Xeon).", "r²SCAN bands and permittivity of a strained layer in the DFT code, 2 runs (20 atoms): 68 to 127 s each on 16 vCPUs (AMD EPYC, Intel Xeon).", "r²SCAN, HSE06, dielectric-dependent hybrid and spin–orbit levels of a strained layer in the DFT code, 2 runs (20 atoms): 170 to 259 s each on 16 vCPUs (AMD EPYC, Intel Xeon).", "r²SCAN relaxation of the superlattice (120 atoms): 357 s on 16 vCPUs (Intel Xeon)."]}